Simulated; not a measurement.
{"formula": "Nb2Pd3Se8", "space_group": "Pbam", "property": "point defect", "of": {"defect": "Pd vacancy", "site": ["Pd", "2a", 0, 0, 0]}, "method": {"name": "HSE06 supercell at one k-point, with the atoms held where r²SCAN left them after a search in PBEsol, and corrected for its size", "program": "VASP 6.6.1, with our DFT code for the band gap and the permittivities, and pydefect 0.10.1 for the correction"}, "notes": ["Each charge's spin was chosen at a k-point that splits degenerate levels, and in PBEsol unless another came close there, so a higher one may be the true one."], "caution": "Some of these results are doubtful; see the notes after them.", "values": {"host_band_gap_eV": 1.01, "stable_charges": [2, 0, -1, -2], "further_charges_may_be_stable": true, "transition_levels": [{"charges": "+2/0", "above_valence_band_eV": 0.47, "below_conduction_band_eV": 0.54}, {"charges": "0/-1", "above_valence_band_eV": 0.7, "below_conduction_band_eV": 0.31}, {"charges": "-1/-2", "above_valence_band_eV": 0.89, "below_conduction_band_eV": 0.11}]}, "structure": {"cell": {"a": 11.029, "b": 15.384, "c": 3.592}, "sites": [["Pd", "2a", 0, 0, 0], ["Pd", "4g", 0.1398, 0.2776, 0], ["Nb", "4h", 0.2, 0.8776, 0.5], ["Se", "4g", 0.0316, 0.8427, 0], ["Se", "4g", 0.2227, 0.0011, 0], ["Se", "4h", 0.0672, 0.3756, 0.5], ["Se", "4h", 0.2341, 0.7131, 0.5]], "relaxed_in": "r²SCAN", "starting_structure": "a calculated one from the Materials Project"}, "ground_state": {"method": "r²SCAN", "program": "our DFT code", "energy_above_hull_meV_per_atom": 0, "magnetic_order": "none"}, "notes_on_the_results": {"notes": ["Charges from +2 to −2 were calculated, in a supercell of 78 atoms whose images lie 10.8 Å apart. There, at one mean-value k-point, away from Γ, VASP relaxed 29 defect structures with PBEsol, and then, with r²SCAN, the best at each charge that the defect held. A relaxation stops, often at its first step in the second functional, once it is predicted to gain under 4 meV more in the first or 8 meV in the second, and that gain is counted. One that runs out of steps may have up to 50 meV left. The size correction (after Kumagai and Oba) uses a static permittivity of 12.9 to 19.2 by axis. Of two sites it is on the one that is lowest at a charge of −2, by 0.53 eV in PBEsol. Its other charges were started only there, and on another site its levels may differ.", "VASP then ran HSE06 on five of the defect's structures and on the perfect cell, with the atoms held. Those are the states that were stable in r²SCAN or might become so, and the hybrid hasn't tested any other charge. The valence-band top is the perfect cell's highest level, moved by r²SCAN's step from its k-point to the true top, and the gap of 1.0 eV is HSE06's by our DFT code.", "A hybrid can put a charge's structures and spins in another order than r²SCAN does, and tends to favour bonds between anions. So any other one that r²SCAN had relaxed was to be repeated too, if by r²SCAN's differences of energy it would come within 0.2 eV of being stable in HSE06, or within 0.8 eV where it has more such bonds than r²SCAN's choice. That added one run, at a charge of 0. For the charge of 0, a state with two unpaired electrons lies 0.12 eV below the first one that HSE06 ran, and takes its place. r²SCAN had put it about as low as its own choice.", "As the Fermi level rises through the gap, the defect's charge goes from +2 to 0, then −1, then −2. (+2/0) lies 0.47 eV above the valence-band top and 0.54 eV below the conduction-band bottom. It takes more than one electron at once, but there the charge +1 lies 0.07 eV higher, so near that a negative U isn't shown. (0/−1) lies 0.70 eV above the valence-band top and 0.31 eV below the conduction-band bottom. (−1/−2) lies 0.89 eV above the valence-band top and 0.11 eV below the conduction-band bottom.", "Counting from the valence-band top, the study from r²SCAN's energies, in the same gap, has (+2/0) at 0.39 eV; (0/−1) at 0.62 eV; (−1/−2) at 0.87 eV.", "At a charge of −2, its 4 nearest Se (at first 2.45 Å away) move about 0.05 Å inwards. At a charge of −1, with one unpaired electron and 58% of the atoms' spin on four Se, its 4 nearest Se (at first 2.45 Å away) move about 0.1 Å inwards. At a charge of 0, with two unpaired electrons and 80% of the atoms' spin on four Se and four Nb, its 4 nearest Se (at first 2.45 Å away) move about 0.2 Å inwards. At a charge of +2, its 4 nearest Se (at first 2.45 Å away) move by up to 0.6 Å inwards.", "At a charge of 0 or above, the vacancy's holes can bond the anions around it in many ways. So further starting structures brought those anions together, or moved one towards the empty site. The most promising new structures, if any, were also relaxed in r²SCAN, and count where it finds them clearly lower. A still lower one isn't ruled out. That near the conduction-band bottom, and at so high a charge, (−1/−2) may not lie in the gap at all, given the error of the correction for the cell's size.", "The charge −1 is stable by only 0.10 eV, which is within this method's error, so it may not be stable at all.", "The remaining notes are on the crystal's structure and ground state.", "At its size, the gap in r²SCAN is typically 20 to 40% too narrow, by our tests, and can be under half the real one."], "on_the_method": {"known_error": "This sort of defect wasn't checked systematically, but donors' levels deeper than 0.1 eV were 0.3 eV from measured ones on average, and anion vacancies' 0.5 eV."}}, "run_times": {"this_property": ["Our DFT code, r²SCAN single point (26 atoms, 20 k-points): 37 s on 4 vCPUs (Intel Xeon).", "Our DFT code, HSE06 single point with band energies (26 atoms, 24 k-points, bands at 4 k-points): 7.4 min on 32 vCPUs (Intel Xeon).", "Our DFT code, HSE06 single point (26 atoms, 24 k-points): 7.0 min on 32 vCPUs (Intel Xeon).", "Our DFT code, r²SCAN single point with band energies (26 atoms, 32 k-points, bands at 4 k-points): 84 s on 4 vCPUs (Intel Xeon).", "Our DFT code, r²SCAN DFPT Γ-point phonons, permittivity and Born charges with their ground state (26 atoms, 72 k-points, further k-points of its own for the field's response): 11 min on 16 vCPUs (Intel Xeon).", "pydefect, finite-size charge corrections, 29 runs: 2 to 3 s each on 4 vCPUs, summing to 73 s.", "Its runs, timed or not, include those on the perfect crystal, and the semilocal search for the defect's structures."]}}